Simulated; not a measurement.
{"formula": "YMgSn", "space_group": "Pnma", "property": "plasma frequency and Fermi velocity", "method": {"name": "r²SCAN", "program": "The DFT code and BoltzTraP2 26.3.1", "known_error": "In our tests on 28 metals, its plasma frequencies missed the measured ones by 13% in the median and were mostly too high, most of all in the magnets Fe and FeSn, at 1.7 and 2.6 times the measured."}, "notes": ["BoltzTraP2 interpolated the bands from 320 irreducible k-points. The sums over the Fermi surface are at 300 K, without spin–orbit coupling. The plasma frequency is Drude's, unscreened. All electrons are taken to have one mean free path λ, which isn't calculated. Correlations that make electrons heavier are left out.", "These are the figures of the magnetic order that is given, and can change much with that order."], "caution": "The crystal's structure or ground state is in some doubt; see the notes after the results.", "values": {"plasma_frequency_eV": 2.66, "rms_fermi_velocity_1e5_m_per_s": 3.83, "resistivity_times_mean_free_path_1e-16_ohm_m2": 28.8, "lowest_plasma_frequency_eV": 2.13, "highest_plasma_frequency_eV": 3.03, "resistivity_times_mean_free_path_along_best_axis_1e-16_ohm_m2": 24.1, "resistivity_times_mean_free_path_along_worst_axis_1e-16_ohm_m2": 39.8, "spin_polarisation_of_current_percent": 14}, "structure": {"cell": {"a": 7.529, "b": 4.486, "c": 9.02}, "sites": [["Y", "4c", 0.0295, 0.25, 0.1746], ["Mg", "4c", 0.1468, 0.25, 0.5623], ["Sn", "4c", 0.2631, 0.25, 0.8752]], "relaxed_in": "r²SCAN", "starting_structure": "a calculated one from the Open Quantum Materials Database"}, "ground_state": {"method": "r²SCAN", "program": "dft", "energy_above_hull_meV_per_atom": 41, "magnetic_order": "ferromagnetic"}, "notes_on_the_results": {"notes": ["The plasma frequency is 3.03 eV along c, 2.73 along b and 2.13 along a, with a root mean square of 2.66.", "The resistivity times λ is 24.1 × 10⁻¹⁶ Ω m² along c, 26.7 along b and 39.8 along a, with a harmonic mean of 28.8.", "The mean plasma frequency is 2.00 eV for the majority spin and 1.74 eV for the minority spin, which add in squares. In these sums the two spins have 0.23 and 0.24 states per eV and atom, with root-mean-square velocities of 4.09 and 3.54 × 10⁵ m/s. With one relaxation time, the current's spin polarisation is 14%, in favour of the majority spin.", "The remaining notes are on the crystal's structure and ground state.", "The crystal lies 41 meV per atom above another structure of this formula, one built by analogy with a form of TbMgSn, in space group I4/mmm.", "DFT often gives a metal weak moments that the real one lacks, so this one's may not be real."]}, "run_times": {"this_property": ["r²SCAN single point with band energies, 5 runs (12 atoms, 320 k-points, spin-polarised): from 35 s (bands at 138 k-points) to 1.8 min (bands at 320 k-points) on 16 vCPUs, summing to 4.8 min.", "BoltzTraP2, band interpolation and Boltzmann transport, 3 runs (12 atoms, 11 bands): from 4 s (54 irreducible k-points) to 6 s (320 irreducible k-points) on 4 vCPUs (AMD EPYC), summing to 14 s.", "Together these used 79 vCPU-minutes."]}}